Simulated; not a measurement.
{"material": "amorphous SiO₂/largely crystalline HfO₂ with an oxide layer of 50% Lu and 50% Pa", "family": "dipole layers between amorphous silica and largely crystalline hafnia", "design": {"dopant": "Lu", "codopant": "Pa", "share": 50}, "added_cations_1e14_per_cm2": {"Lu": 3.63, "Pa": 3.63}, "method": "Learned potentials made this structure. NEP89 quenched the two films, and PET-MAD relaxed them, and then, with every mass set to 25 u, melted the middle of the stack at 5000 K, held it at 3200 K for 4.5 ps, cooled it to 1400 K in 9 ps and then to 100 K, and relaxed it. r²SCAN at 500 eV (PAW, Γ point, dipole correction) then relaxed it for up to 12 steps, towards 0.12 eV/Å. Atoms tagged 0 stayed where the potentials put them, and those tagged 2 moved as one body. The undoped stacks' and crystalline oxides' values were calculated beforehand in the DFT code, with the same PAW files. A threshold shift is the vacuum step of a blank, which is the same stack with a layer of HfO₂, less this stack's.", "check_against_measurements": "This method missed its check: for six elements, differences between mean shifts were 0.32 V off, where 0.25 was allowed and predicting no change gives 0.44. That supports a large change's direction, and not its size. The other quantities are unchecked. No measured shift was compared for Lu. No measured shift was compared for Pa.", "limits": "There is no silicon channel, gate metal or fixed charge, and the layer was put at the interface by hand. The potentials have no explicit long-range electrostatics. PET-MAD's energies favour large dipoles more than r²SCAN's do, so it probably exaggerates differences between layers. The slab's free faces can set its gap. The melt's height is fixed by an assumed volume for each oxide, which the added thickness mostly repeats.", "note": "This is one small glass. Its step scatters from glass to glass by 0.6 to 1.2 V, depending on the layer, so only the mean of many is a prediction. A state's shares are as the DFT code divides it among the atoms, and another division would give other shares.", "zero_of_the_shifts": "The blank only adds HfO₂ to HfO₂, which should shift nothing, yet its vacuum step lies 0.26 ± 0.05 V from that of the stack with no layer, for an unknown cause. So the zero of these shifts is unsure by about that much, and those from the blank were mostly more negative than the measured ones.", "threshold_shift_of_all_cells_V": {"mean": 0.011, "standard_error": 0.061, "cells": 128, "mean_from_the_stack_with_no_layer": 0.276}, "r2SCAN": {"vacuum_step_hafnia_less_silica_eV": -1.559, "slab_gap_eV": 2.7, "highest_filled_state_shares": {"Si": 0.02, "O": 0.9, "Hf": 0.01, "Lu": 0.05, "Pa": 0.02}, "lowest_empty_state_shares": {"Si": 0.0, "O": 0.12, "Hf": 0.01, "Lu": 0.0, "Pa": 0.87}, "threshold_shift_V": 0.598, "largest_force_left_eV_per_angstrom": 0.1, "dopants": {"Lu": {"effective_coordination_number": 5.48, "oxygen_bond_angstrom": 2.201, "share_of_its_oxygens_on_Si": 0.44, "share_of_its_oxygens_on_Hf": 0.56}, "Pa": {"effective_coordination_number": 5.96, "oxygen_bond_angstrom": 2.207, "share_of_its_oxygens_on_Si": 0.29, "share_of_its_oxygens_on_Hf": 0.67}}, "Si_O_Si_bridges": 42, "oxygens_on_one_Si": 12, "O_O_bonds": 0}, "structure_from_the_learned_potentials": {"cell_angstrom": [10.5, 10.5, 29.0], "elements": "Si O Si O O Si Si O Si O O O O Si O Si O O O O Si O Si O O Si Si Si O O O O Si O O Si O O O Si O O O Si O Si O O O O O O O Si Si O O O O O O O Si Si Si O Si O O Si O O Hf Hf Hf Hf Hf O O O Hf Hf O Hf Hf O O O O O O Hf O O O O O O Hf Hf O Hf O O O O O O Hf O O O Hf O Hf O Hf Hf O O O O O Hf O Hf O O O O O Hf Hf O Hf Hf O O O O O O O O O Lu Pa Lu O O O Pa O Lu O O O Lu O O O O Pa O O O O Pa", "tags": "111100101001000000000101111000010101001010100010101100110001111111110011222122222111221121121212111112121112121222121121221212121221122121112122111111111111111111111111", "positions_angstrom": [[7.684, 5.012, 8.783], [10.04, 2.195, 14.887], [1.665, 0.295, 11.872], [2.931, 1.281, 12.001], [0.617, 8.298, 5.568], [5.634, 7.336, 8.249], [5.12, 0.501, 13.896], [6.863, 6.361, 8.698], [8.14, 4.79, 13.991], [8.092, 10.269, 7.644], [0.619, 5.64, 5.704], [5.181, 7.828, 9.683], [3.835, 1.949, 5.078], [0.667, 4.243, 6.534], [4.625, 6.351, 7.423], [8.202, 0.136, 6.05], [4.425, 3.103, 7.319], [7.179, 9.641, 5.238], [0.771, 4.534, 8.132], [8.822, 2.155, 8.279], [4.677, 1.736, 8.158], [7.528, 4.051, 10.114], [8.435, 2.931, 6.912], [4.309, 9.894, 10.824], [4.216, 9.665, 13.728], [0.044, 4.96, 9.478], [4.285, 0.97, 11.156], [1.352, 7.004, 6.164], [7.817, 1.752, 5.927], [5.42, 7.312, 5.076], [9.778, 3.491, 6.212], [0.116, 8.442, 9.708], [3.579, 0.453, 5.721], [8.601, 2.108, 11.755], [2.006, 3.444, 6.101], [3.988, 8.331, 10.63], [9.753, 10.49, 5.57], [1.272, 7.04, 7.798], [3.822, 7.494, 11.99], [5.799, 8.831, 5.643], [5.344, 1.25, 12.404], [2.869, 7.014, 5.616], [10.156, 3.779, 10.505], [7.788, 0.97, 8.693], [6.238, 1.427, 8.482], [0.658, 9.84, 6.066], [9.494, 5.054, 14.92], [2.009, 0.063, 5.511], [9.182, 5.608, 8.907], [0.725, 9.852, 7.675], [7.357, 0.439, 10.202], [1.535, 0.151, 10.24], [3.978, 0.544, 7.299], [3.627, 3.347, 5.924], [8.69, 3.671, 11.212], [9.665, 0.337, 9.918], [5.976, 8.555, 7.236], [4.214, 4.76, 5.325], [7.401, 4.099, 7.435], [4.138, 4.691, 19.546], [7.46, 3.366, 14.275], [4.176, 1.798, 9.744], [0.961, 1.608, 14.364], [1.3, 7.389, 9.366], [8.613, 0.51, 11.19], [2.678, 8.097, 9.712], [0.402, 9.974, 9.298], [1.361, 0.357, 15.389], [4.566, 9.791, 5.16], [4.319, 6.324, 5.82], [0.604, 1.102, 12.836], [0.997, 6.04, 10.207], [6.819, 4.491, 22.392], [9.407, 2.738, 23.49], [4.156, 9.74, 23.483], [2.664, 4.357, 18.087], [9.409, 9.737, 23.488], [8.26, 0.991, 23.916], [5.41, 6.238, 21.907], [2.688, 6.24, 22.103], [1.573, 4.491, 22.394], [5.362, 6.362, 19.739], [3.824, 10.276, 18.783], [0.116, 2.702, 19.777], [9.406, 6.236, 23.49], [5.45, 4.493, 23.866], [7.027, 6.314, 18.476], [1.387, 4.347, 20.182], [0.2, 7.992, 23.856], [4.551, 6.853, 17.81], [4.487, 1.358, 15.149], [1.573, 7.991, 22.386], [7.021, 7.889, 16.259], [8.258, 4.491, 23.918], [8.855, 10.37, 15.46], [0.199, 4.486, 23.864], [1.603, 6.344, 14.033], [9.242, 10.036, 18.106], [0.153, 6.569, 15.681], [10.43, 9.527, 16.294], [1.23, 0.991, 20.252], [6.822, 7.985, 22.388], [9.367, 7.821, 19.664], [2.686, 2.742, 22.106], [1.264, 9.839, 18.018], [1.258, 2.855, 17.955], [3.677, 9.489, 16.416], [0.161, 2.733, 21.908], [5.23, 2.936, 19.777], [7.94, 6.236, 22.096], [4.032, 4.465, 16.553], [5.407, 2.748, 21.907], [6.823, 0.99, 22.388], [2.686, 9.741, 22.095], [0.083, 9.79, 19.776], [5.449, 0.992, 23.855], [7.877, 1.034, 18.745], [5.366, 9.638, 19.851], [8.26, 7.983, 23.916], [9.745, 5.336, 17.845], [7.935, 2.742, 22.102], [3.009, 7.994, 23.913], [9.329, 4.444, 20.124], [4.156, 2.742, 23.493], [1.328, 8.139, 20.193], [1.57, 0.99, 22.389], [6.295, 1.015, 20.256], [3.009, 0.989, 23.914], [1.806, 6.234, 18.499], [0.158, 9.742, 21.902], [5.45, 7.991, 23.859], [7.974, 8.167, 18.182], [7.952, 4.424, 18.595], [3.009, 4.494, 23.924], [4.158, 6.241, 23.492], [0.08, 6.118, 19.689], [5.409, 9.736, 21.9], [6.634, 8.04, 20.235], [6.674, 2.72, 18.436], [6.555, 4.518, 20.249], [0.165, 6.236, 21.909], [1.716, 9.321, 12.524], [0.2, 0.985, 23.862], [7.932, 9.738, 22.106], [6.718, 9.84, 18.33], [7.923, 8.743, 14.4], [2.784, 8.171, 18.167], [10.25, 3.584, 16.491], [1.64, 7.973, 16.182], [9.155, 2.616, 18.133], [7.199, 6.112, 14.216], [3.31, 0.879, 16.89], [9.615, 7.771, 17.022], [2.846, 4.701, 14.786], [3.827, 2.41, 18.388], [9.174, 1.007, 20.197], [8.64, 4.718, 12.422], [8.217, 1.431, 14.006], [2.062, 2.743, 14.599], [10.0, 8.174, 14.608], [4.084, 7.978, 19.996], [4.241, 6.534, 14.746], [2.857, 8.073, 13.858], [7.27, 4.613, 16.651], [8.575, 10.158, 12.521], [1.434, 4.948, 16.306], [6.595, 0.032, 14.33], [5.887, 6.012, 16.111]]}, "structure_after_r2SCAN": {"cell_angstrom": [10.5, 10.5, 29.0], "elements": "Si O Si O O Si Si O Si O O O O Si O Si O O O O Si O Si O O Si Si Si O O O O Si O O Si O O O Si O O O Si O Si O O O O O O O Si Si O O O O O O O Si Si Si O Si O O Si O O Hf Hf Hf Hf Hf O O O Hf Hf O Hf Hf O O O O O O Hf O O O O O O Hf Hf O Hf O O O O O O Hf O O O Hf O Hf O Hf Hf O O O O O Hf O Hf O O O O O Hf Hf O Hf Hf O O O O O O O O O Lu Pa Lu O O O Pa O Lu O O O Lu O O O O Pa O O O O Pa", "tags": "111100101001000000000101111000010101001010100010101100110001111111110011222122222111221121121212111112121112121222121121221212121221122121112122111111111111111111111111", "positions_angstrom": [[7.7, 5.026, 8.768], [10.045, 2.357, 14.662], [1.731, 0.415, 11.74], [3.009, 1.368, 11.954], [0.617, 8.298, 5.568], [5.634, 7.336, 8.249], [5.152, 0.68, 13.835], [6.863, 6.361, 8.698], [8.299, 5.018, 13.855], [8.092, 10.269, 7.644], [0.619, 5.64, 5.704], [5.223, 7.862, 9.681], [3.835, 1.949, 5.078], [0.667, 4.243, 6.534], [4.625, 6.351, 7.423], [8.202, 0.136, 6.05], [4.425, 3.103, 7.319], [7.179, 9.641, 5.238], [0.771, 4.534, 8.132], [8.822, 2.155, 8.279], [4.677, 1.736, 8.158], [7.538, 4.066, 10.092], [8.435, 2.931, 6.912], [4.393, 9.997, 10.732], [4.269, 9.854, 13.598], [0.069, 4.997, 9.466], [4.362, 1.064, 11.112], [1.352, 7.004, 6.164], [7.817, 1.752, 5.927], [5.42, 7.312, 5.076], [9.778, 3.491, 6.212], [0.185, 8.497, 9.745], [3.579, 0.453, 5.721], [8.61, 2.202, 11.729], [2.006, 3.444, 6.101], [4.027, 8.433, 10.576], [9.753, 10.49, 5.57], [1.272, 7.04, 7.798], [3.856, 7.653, 11.963], [5.799, 8.831, 5.643], [5.427, 1.402, 12.335], [2.869, 7.014, 5.616], [10.197, 3.784, 10.456], [7.788, 0.97, 8.693], [6.238, 1.427, 8.482], [0.658, 9.84, 6.066], [9.691, 5.244, 14.733], [2.009, 0.063, 5.511], [9.194, 5.634, 8.906], [0.725, 9.852, 7.675], [7.435, 0.452, 10.204], [1.665, 0.236, 10.113], [3.978, 0.544, 7.299], [3.627, 3.347, 5.924], [8.734, 3.749, 11.161], [9.778, 0.404, 9.959], [5.976, 8.555, 7.236], [4.214, 4.76, 5.325], [7.401, 4.099, 7.435], [4.392, 4.999, 19.279], [7.533, 3.628, 14.124], [4.193, 1.9, 9.723], [0.971, 1.822, 14.113], [1.339, 7.427, 9.356], [8.699, 0.61, 11.17], [2.728, 8.15, 9.651], [0.468, 10.018, 9.288], [1.443, 0.596, 15.124], [4.566, 9.791, 5.16], [4.319, 6.324, 5.82], [0.648, 1.31, 12.595], [1.028, 6.076, 10.192], [7.069, 4.816, 22.097], [9.656, 3.062, 23.196], [4.406, 10.065, 23.188], [2.906, 4.611, 17.864], [9.658, 10.062, 23.193], [8.509, 1.316, 23.621], [5.66, 6.563, 21.612], [2.938, 6.564, 21.808], [1.822, 4.816, 22.1], [5.599, 6.66, 19.471], [3.98, 10.554, 18.563], [0.355, 2.988, 19.49], [9.655, 6.561, 23.195], [5.7, 4.818, 23.572], [7.25, 6.59, 18.214], [1.638, 4.61, 19.86], [0.45, 8.317, 23.562], [4.747, 7.16, 17.582], [4.452, 1.609, 15.002], [1.822, 8.316, 22.092], [7.205, 8.148, 16.1], [8.508, 4.816, 23.624], [8.953, 10.547, 15.305], [0.449, 4.811, 23.569], [1.762, 6.531, 13.914], [9.445, 10.307, 17.886], [0.308, 6.743, 15.623], [10.567, 9.746, 16.057], [1.473, 1.304, 19.971], [7.071, 8.31, 22.093], [9.596, 8.123, 19.48], [2.935, 3.067, 21.812], [1.474, 10.2, 17.731], [1.563, 3.006, 17.656], [3.73, 9.788, 16.244], [0.411, 3.058, 21.614], [5.49, 3.238, 19.492], [8.19, 6.561, 21.802], [4.275, 4.722, 16.314], [5.656, 3.073, 21.612], [7.072, 1.315, 22.094], [2.935, 10.066, 21.8], [0.294, 10.109, 19.499], [5.698, 1.317, 23.56], [8.107, 1.334, 18.461], [5.579, 9.964, 19.569], [8.509, 8.308, 23.621], [10.017, 5.578, 17.504], [8.185, 3.067, 21.807], [3.259, 8.319, 23.619], [9.577, 4.769, 19.814], [4.406, 3.067, 23.198], [1.596, 8.494, 19.876], [1.82, 1.315, 22.094], [6.538, 1.332, 19.969], [3.259, 1.314, 23.619], [2.032, 6.526, 18.264], [0.408, 10.066, 21.608], [5.7, 8.316, 23.565], [8.151, 8.467, 17.987], [8.19, 4.71, 18.275], [3.258, 4.818, 23.629], [4.407, 6.566, 23.198], [0.278, 6.423, 19.393], [5.658, 10.061, 21.605], [6.884, 8.374, 19.929], [6.928, 3.017, 18.144], [6.81, 4.818, 19.961], [0.415, 6.56, 21.615], [1.749, 9.472, 12.437], [0.449, 1.31, 23.568], [8.182, 10.062, 21.811], [6.92, 10.162, 18.056], [8.065, 8.891, 14.201], [2.982, 8.45, 17.98], [10.567, 3.746, 16.174], [1.799, 8.197, 15.997], [9.415, 2.9, 17.838], [7.419, 6.402, 14.042], [3.264, 1.157, 16.757], [9.862, 8.015, 16.946], [3.041, 4.904, 14.557], [4.064, 2.697, 18.168], [9.407, 1.33, 19.919], [8.756, 4.887, 12.283], [8.175, 1.627, 13.93], [1.968, 3.042, 14.45], [10.119, 8.338, 14.508], [4.339, 8.282, 19.762], [4.412, 6.76, 14.566], [2.926, 8.281, 13.804], [7.449, 4.912, 16.385], [8.635, 10.28, 12.51], [1.701, 5.18, 16.136], [6.604, 0.215, 14.33], [6.053, 6.3, 15.902]]}, "run_times": ["melt and quench of 2 cells with the learned potential PET-MAD, 64 runs (168 atoms): 2,762 to 5,632 s each on 4 vCPUs (AMD EPYC, Intel Xeon).", "r²SCAN relaxation, 128 runs (168 atoms): 359 to 2,607 s each on 16 vCPUs (AMD EPYC, Intel Xeon).", "HSE06 single point, 4 runs (168 atoms): 468 to 1,078 s each on 16 vCPUs (AMD EPYC, Intel Xeon)."]}